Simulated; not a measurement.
{"formula": "La3Mg7Sn4", "space_group": "C2/m", "property": "Bader charges", "method": {"name": "r²SCAN, with Bader's analysis of the density", "program": "our DFT code", "known_error": "In our tests on over 100 crystals, our DFT code's and VASP's mean charges of an element differed by 0.01 e in the median, and by about 0.3 e at most, in perchlorates, where our DFT code's match a calculation with all the electrons."}, "notes": ["Sites are numbered by element in the order of the structure's list, and are given only where an element's atoms differ by 0.05 e or more.", "A Bader charge is not an oxidation state: in a salt it's usually smaller, and in an alloy it also counts how the atoms share the space.", "Our own script averages the atoms' charges, and gives any maximum of the density on a bond between two like atoms of a non-metal or metalloid to those atoms.", "Electrons between the atoms, as in an electride, count as an atom's unless the density has a maximum there.", "The values leave out spin–orbit coupling."], "structure": {"cell": {"a": 17.538, "b": 4.681, "c": 10.891, "beta": 124.69}, "sites": [["La", "2a", 0, 0, 0], ["La", "4i", 0.3092, 0, 0.3056], ["Mg", "2c", 0, 0, 0.5], ["Mg", "4i", 0.1552, 0, 0.4317], ["Mg", "4i", 0.3201, 0, 0.9775], ["Mg", "4i", 0.4919, 0, 0.6899], ["Sn", "4i", 0.1191, 0, 0.8398], ["Sn", "4i", 0.3462, 0, 0.7357]], "relaxed_in": "r²SCAN", "starting_structure": "a calculated one from the Alexandria database"}, "values": {"mean_charges_e": {"La": 1.25, "Mg": 1.01, "Sn": -2.7}, "charges_of_unlike_sites_e": {"La1": 1.42, "La2": 1.17, "Mg1": 1.07, "Mg2": 0.64, "Mg3": 1.42, "Mg4": 0.92, "Sn1": -2.74, "Sn2": -2.66}, "mean_basin_volumes_Å3": {"La": 27.1, "Mg": 12.4, "Sn": 49.9}}, "ground_state": {"method": "r²SCAN", "program": "our DFT code", "energy_above_hull_meV_per_atom": 12, "magnetic_order": "none"}, "run_times": {"this_property": ["Our DFT code, r²SCAN single point with Bader charges (14 atoms, 288 k-points): 33 s on 16 vCPUs (AMD EPYC)."]}}